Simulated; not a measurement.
{"formula": "KVO2(HPO4)", "space_group": "Pbca", "property": "spin–orbit splittings at the band edges", "method": {"name": "r²SCAN with spin–orbit coupling", "program": "dft", "known_error": "In our tests on 11 semiconductors with no atom heavier than tellurium, r²SCAN's split-off energies were typically 5% under the measured ones (in Carrier and Wei, arXiv:cond-mat/0403409), while its gaps are usually too narrow, and its spin splittings have had only one test against measurement (Sakano et al., arXiv:1205.3005)."}, "notes": ["The bands, and so the gap, were made self-consistent with spin–orbit coupling, with no atom moved.", "The crystal has an inversion, which with time reversal keeps every level twofold, so no band's spins are split.", "The remaining notes are on the crystal's structure and ground state.", "In a chromate or an alkali metal's vanadate, the gap in r²SCAN can be too wide, as four were by 15 to 23% in our tests."], "structure": {"cell": {"a": 6.69, "b": 9.189, "c": 16.92}, "sites": [["K", "8c", 0.2297, 0.187, 0.1053], ["V", "8c", 0.0209, 0.5502, 0.7597], ["H", "8c", 0.2089, 0.1019, 0.4578], ["P", "8c", 0.1978, 0.1115, 0.9068], ["O", "8c", 0.0301, 0.1199, 0.2771], ["O", "8c", 0.0356, 0.0451, 0.8528], ["O", "8c", 0.1076, 0.634, 0.8581], ["O", "8c", 0.1276, 0.2477, 0.9471], ["O", "8c", 0.2227, 0.106, 0.7229], ["O", "8c", 0.2424, 0.5011, 0.474]], "relaxed_in": "r²SCAN", "starting_structure": "a calculated one from the Materials Project"}, "values": {"r²SCAN_gap_without_the_coupling_eV": 2.57, "r²SCAN_gap_with_the_coupling_eV": 2.57, "valence_top_at": "Γ", "conduction_bottom_at": "Γ", "valence_spin_splitting_meV": 0, "valence_spin_splitting_coefficient_α_eV_Å": 0, "conduction_spin_splitting_meV": 0, "conduction_spin_splitting_coefficient_α_eV_Å": 0}, "ground_state": {"method": "r²SCAN", "program": "dft", "energy_above_hull_meV_per_atom": 0, "magnetic_order": "none"}, "notes_on_the_results": {"notes": ["Without the coupling, neither edge is a threefold level that lies clear of the other bands, so no split-off energy is given."]}, "run_times": {"this_property": ["r²SCAN+SOC single point with band energies (80 atoms, 12 k-points, with a search for the band edges over many further k-points): 60 s on 16 vCPUs (AMD EPYC)."]}}